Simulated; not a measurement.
{"formula": "YP5", "space_group": "P2_1/m", "property": "lattice thermal conductivity", "of": {"temperature_K": 300}, "method": {"name": "the phonons' Boltzmann equation with three-phonon, four-phonon and isotope scattering, and wave-like tunnelling between branches, on forces from r²SCAN", "program": "The DFT code, phono3py 4.13 and FourPhonon 1.3, with our own scripts for the force constants", "known_error": "In our test of r²SCAN near 300 K on 44 crystals that are bonded in three dimensions, it lay typically 13% above single crystals' measured values and 50% above polycrystals', and one in ten was off by a factor of 2."}, "notes": ["The conductivity is a mean over directions, for the perfect lattice as it is at 0 K, whether or not that survives to this temperature.", "The force constants were fitted to the forces in 118 randomly displaced supercells, with Born charges found by perturbation theory with r²SCAN.", "The strongest bonds set the cubic forces' share, which says little of a loosely held atom.", "The carriers' medians are weighted by the heat that each mode carries, and that of the free path needn't be the product of the other two. These medians follow whichever modes still carry the heat, so more scattering can raise them.", "Branches are counted from the lowest at each wavevector.", "The phonons' mesh has 847 wavevectors, and a listed mode's share of the heat is that of all its equivalent wavevectors together. The modes nearest Γ also stand for the longer waves that the mesh misses, so their shares, and those of the lowest frequencies, depend on the mesh.", "Tunnelling between branches is in the conductivity, and is left out of the shares of the heat and of the medians.", "The grains' walls are taken to scatter every phonon. The values by axis within one grain have the bulk crystal's tunnelling.", "An element's sites are numbered in the order in which the structure lists them.", "Wavevectors q are in the reciprocal axes of the conventional cell."], "caution": "The crystal's structure or ground state is in some doubt; see the notes after the results.", "values": {"conductivity_W_per_m_K": 9.2, "conductivity_by_axis_W_per_m_K": {"a": 7.2, "b": 11, "c": 10}, "principal_conductivities_W_per_m_K": [6.2, 10, 11], "isotopically_pure_conductivity_W_per_m_K": 9.2, "conductivity_in_100_nm_grains_W_per_m_K": 5.4, "conductivity_by_axis_within_one_100_nm_grain_W_per_m_K": {"a": 4.1, "b": 6.8, "c": 5.7}, "frequency_below_which_heat_is_carried_in_100_nm_grains_cm-1": {"50%": 89, "90%": 172}, "percent_of_heat_by_the_lowest_three_branches_in_100_nm_grains": 56, "lattice_thermal_diffusivity_mm2_per_s": 5.4, "isochoric_heat_capacity_MJ_per_m3_K": 1.72, "heat_carriers": {"median_free_path_nm": 56, "median_speed_km_per_s": 3.2, "median_lifetime_ps": 16, "percent_of_heat_capacity_that_carries_half_the_heat": 1.3}, "frequency_below_which_heat_is_carried_cm-1": {"50%": 70, "90%": 153}, "percent_of_heat_by_frequency_cm-1": {"0 to 40": 24, "40 to 60": 18, "60 to 80": 17, "80 to 100": 15, "100 to 120": 9, "120 to 140": 5, "140 to 160": 4, "160 to 180": 3, "180 to 200": 2, "over 200": 4}, "percent_of_heat_by_branch": {"1": 23, "2": 24, "3": 24, "4": 7, "5": 6, "6": 2, "7 to 36": 15}, "modes_that_carry_the_most_heat": [{"branch": 3, "at": "q = (0, 1/7, 0)", "equivalent_wavevectors": 2, "frequency_cm-1": 36, "speed_km_per_s": 7.0, "lifetime_ps": 100, "percent_of_heat": 3.3}, {"branch": 3, "at": "q = (0, 0, 1/11)", "equivalent_wavevectors": 2, "frequency_cm-1": 39, "speed_km_per_s": 6.6, "lifetime_ps": 52, "percent_of_heat": 1.9}, {"branch": 3, "at": "q = (0, 1/7, 1/11)", "equivalent_wavevectors": 4, "frequency_cm-1": 49, "speed_km_per_s": 6.3, "lifetime_ps": 35, "percent_of_heat": 1.8}, {"branch": 2, "at": "q = (0, 1/7, 1/11)", "equivalent_wavevectors": 4, "frequency_cm-1": 33, "speed_km_per_s": 4.2, "lifetime_ps": 72, "percent_of_heat": 1.7}, {"branch": 3, "at": "q = (1/11, 0, 0)", "equivalent_wavevectors": 2, "frequency_cm-1": 34, "speed_km_per_s": 5.6, "lifetime_ps": 58, "percent_of_heat": 1.6}, {"branch": 2, "at": "q = (1/11, 1/7, 0)", "equivalent_wavevectors": 4, "frequency_cm-1": 31, "speed_km_per_s": 3.8, "lifetime_ps": 73, "percent_of_heat": 1.5}, {"branch": 3, "at": "q = (1/11, 1/7, 0)", "equivalent_wavevectors": 4, "frequency_cm-1": 49, "speed_km_per_s": 6.2, "lifetime_ps": 26, "percent_of_heat": 1.4}, {"branch": 1, "at": "q = (1/11, 0, −1/11)", "equivalent_wavevectors": 2, "frequency_cm-1": 28, "speed_km_per_s": 3.6, "lifetime_ps": 130, "percent_of_heat": 1.4}], "heat_capacity_weighted_anharmonic_linewidth_percent_of_frequency": 0.82, "cubic_forces_at_classical_thermal_displacements_percent_of_harmonic": 16, "four_phonon_percent_of_heat_carrying_phonons_scattering": 3, "tunnelling_percent_of_conductivity": 1}, "structure": {"cell": {"a": 4.97, "b": 9.419, "c": 5.367, "beta": 102.24}, "sites": [["Y", "2e", 0.003, 0.25, 0.3475], ["P", "2e", 0.2809, 0.25, 0.8936], ["P", "4f", 0.2881, 0.5287, 0.4035], ["P", "4f", 0.3847, 0.5919, 0.0456]], "relaxed_in": "r²SCAN", "starting_structure": "a calculated one from the Materials Project"}, "ground_state": {"method": "r²SCAN", "program": "dft", "energy_above_hull_meV_per_atom": 0, "magnetic_order": "none"}, "notes_on_the_results": {"notes": ["The direction of the lowest principal value lies 17° from the normal to b and c.", "The conductivity would be 4% higher without four-phonon scattering, and unchanged in the relaxation-time approximation.", "Our own correction for the longest sound waves, which phono3py's mesh samples poorly, gives 11% of the conductivity.", "By the fitted force constants, the lowest optical mode at Γ is 104 cm⁻¹, moving the atoms mostly along a, with 89% of its kinetic energy on Y and 11% on P; and the lowest mode of the waves that double the cell, at q = (0, 1/2, 0), is 58 cm⁻¹, with 62% of its kinetic energy on P (26% on P2 and 23% on P3) and 38% on Y.", "A separate calculation of its harmonic spectrum, by frozen waves, found no imaginary mode at its own wavevectors.", "The remaining notes are on the crystal's structure and ground state.", "In r²SCAN, a gap as narrow as this crystal's is often half the real one, or less."]}, "run_times": {"this_property": ["Drawing of randomly displaced supercells: 3 s on 4 vCPUs (AMD EPYC).", "r²SCAN single point, 122 runs: from 11 s (36 atoms, 24 k-points) to 58 s (60 atoms, 24 k-points) on 16 vCPUs (AMD EPYC), summing to 44 min.", "r²SCAN DFPT permittivity and Born charges with their ground state (12 atoms, 108 k-points, further k-points of its own for the field's response): 63 s on 16 vCPUs (AMD EPYC).", "phono3py and FourPhonon, phonon Boltzmann transport with three-phonon scattering and randomly sampled four-phonon processes, after a fit of force constants to given forces (12 atoms, 847 three-phonon q-points): 5.5 min on 16 vCPUs (AMD EPYC).", "Together these used 13 vCPU-hours."]}}